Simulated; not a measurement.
{"formula": "ScPt9Al2", "space_group": "P4/mmm", "property": "orbital make-up of the electronic states", "method": {"name": "r²SCAN, with Löwdin's projections of the states", "program": "our DFT code", "known_error": "In our tests on 61 crystals, our DFT code and VASP agreed within 0.05 eV on a centre and 1 point on a share nine times in ten, but another choice of orbitals often changes a share by 10 to 60% of itself, and typically moves a centre by 0.1 eV, or by 0.3 for an early metal's d and 0.7 for a metal's p."}, "notes": ["Our DFT code projects the states on free atoms' orbitals, made orthogonal by Löwdin's method, and our own script averages over energy, so counts and shares are approximate.", "A shell's centre is the mean energy of the middle 80% of its filled states, over all its element's atoms, and its marks are the means around their 10% and 90% points. Its count includes its share of the bonds, so a formally empty shell has one too.", "Energies are from the Fermi level, and states are counted down to −12 eV, or −17 for Sc 3d and Al 3p. A shell may have gaps between its marks, so its centre is a mean and needn't be a level. Weight in a distant band can pull a mark far out, and the centre too.", "Densities of states are of both spins, and are converged to about 5%, except beside narrow peaks and in dips. Those at the Fermi level are averaged over about 0.1 eV, so beside a steep edge they take in its tail.", "The rest of the states lies in shells that aren't named, such as most elements' outer s, or in no orbital, as between the atoms. Most metals' empty p shells aren't projected on, so their neighbours' counts and shares take in part of that weight.", "The d shell of Sc is wide enough to take in part of the neighbours' states, so its weight in the filled states and at the Fermi level can be too high.", "These states are calculated without spin–orbit coupling, which would split Pt 5d."], "structure": {"cell": {"a": 3.924, "c": 11.734}, "sites": [["Sc", "1a", 0, 0, 0], ["Pt", "1c", 0.5, 0.5, 0], ["Pt", "2e", 0, 0.5, 0.5], ["Pt", "2h", 0.5, 0.5, 0.3365], ["Pt", "4i", 0, 0.5, 0.1726], ["Al", "2g", 0, 0, 0.337]], "relaxed_in": "r²SCAN", "starting_structure": "a calculated one from the Alexandria database"}, "values": {"filled_shells": {"Sc 3d": {"electrons_per_atom": 1.9, "centre_eV": -3.1, "lower_mark_eV": -6.0, "upper_mark_eV": -0.7}, "Pt 5d": {"electrons_per_atom": 9.0, "centre_eV": -3.56, "lower_mark_eV": -6.0, "upper_mark_eV": -1.2}, "Al 3p": {"electrons_per_atom": 2.1, "centre_eV": -5.05, "lower_mark_eV": -8.0, "upper_mark_eV": -1.5}}, "states_at_the_fermi_level_per_eV_per_atom": 0.63, "mean_states_per_eV_per_atom_in_ranges_from_the_fermi_level": {"−1.5 to 0 eV": 0.75, "−0.3 to 0 eV": 0.65, "0 to 0.3 eV": 0.52, "0 to 1.5 eV": 0.23}, "shares_at_the_fermi_level_percent": {"Pt 5d": 89, "Sc 3d": 2, "Al 3p": 2, "the rest": 8}, "states_at_the_fermi_level_per_eV_per_atom_of_its_element": {"Sc 3d": 0.14, "Pt 5d": 0.75, "Al 3p": 0.061}}, "ground_state": {"method": "r²SCAN", "program": "our DFT code", "energy_above_hull_meV_per_atom": 9, "magnetic_order": "none"}, "notes_on_the_results": {"notes": ["Within 1.5 eV of the Fermi level the density of states, per eV and atom and averaged over about 0.1 eV, is highest (0.98) at the lower end of that range. Within 1.5 eV of the Fermi level it is lowest (0.065) at +0.90 eV."]}, "run_times": {"this_property": ["Our DFT code, r²SCAN single point with density of states (12 atoms, 243 k-points, 1,734-point k-mesh for the density of states): 21 s on 16 vCPUs (AMD EPYC)."]}}